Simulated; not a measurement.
{"formula": "Ca3PtN", "space_group": "Pnma", "property": "optical response and colour of a metal", "method": {"name": "r²SCAN", "program": "dft", "known_error": "In our tests on 21 metals, its reflectance near 633 nm missed the measured one by 4 percentage points in the median, but by 19 to 28 in copper, TiN and AuAl₂, and in an earlier test by 38 in VN."}, "notes": ["The spectrum is that of independent particles, without local fields or spin–orbit coupling. The free electrons' damping isn't calculated, but taken as 0.1 eV. The transitions between bands are smeared by 0.1 eV, and their lifetimes, which would smooth peaks and dips, are left out.", "A reflectance is a flat surface's at normal incidence, and the colour is that of its mirror reflection in daylight. They and ε are means over polarisations. The film is free-standing and has that mean ε, and the sunlight is AM1.5G. The sphere is far smaller than the wavelength, and a value for a range is a mean over photon energy. The dip is the lowest clear local minimum from 390 to 750 nm, and its place is only rough.", "The lowest plasmon is taken as the first energy at which ε₁ rises through zero with an ε₂ under 2, or under 5 if that zero is sharp. The strongest peak of energy loss can lie far higher. Over 8 eV ε₁ often grazes zero, so the plasmon can be many eV wide, and another zero could have counted. Its energy hasn't been tested against measurement."], "values": {"unscreened_plasma_energy_of_free_electrons_eV": 2.88, "least_unscreened_plasma_energy_over_polarisations_eV": 2.82, "polarisation_of_plasmon_and_onset": "none, as they are those of the mean ε", "lowest_plasmon_eV": 10.54, "interband_onset_eV": null, "reflectance_percent": {"450 nm": 39, "550 nm": 23, "633 nm": 27, "650 nm": 28}, "permittivity_at_633_nm": {"ε1": 3.5, "ε2": 6.1}, "dip_in_reflectance": {"wavelength_nm": 570, "reflectance_percent": 22}, "interband_ε2": {"0.5 eV": 22, "0.75 eV": 13, "1 eV": 5.9, "1.25 eV": 4.0, "1.5 eV": 4.5, "2 eV": 5.6, "3 eV": 11, "5 eV": 2.9}, "colour_CIELAB": {"L*": 57, "a*": 8, "b*": -19, "C*": 20}, "sunlight_absorbed_by_an_opaque_piece_percent": 63, "daylight_through_a_10_nm_film_percent": 59, "width_of_hyperbolic_range_eV": 0.0, "absorption_of_a_small_sphere_in_water_um2_per_um3": {"400 to 700 nm": 14, "700 to 1350 nm": 14}, "mean_interband_ε2_from_800_to_2500_nm": 8.7}, "structure": {"cell": {"a": 6.735, "b": 9.48, "c": 6.648}, "sites": [["Ca", "4c", 0.0133, 0.25, 0.0654], ["Ca", "8d", 0.2095, 0.0341, 0.7095], ["Pt", "4c", 0.4628, 0.25, 0.9909], ["N", "4a", 0, 0, 0]], "relaxed_in": "r²SCAN", "starting_structure": "a calculated one from the Alexandria database"}, "ground_state": {"method": "r²SCAN", "program": "dft", "energy_above_hull_meV_per_atom": 37, "magnetic_order": "none"}, "notes_on_the_results": {"notes": ["The free electrons' plasma energy is 2.88 eV (3.0 along a, 2.8 along b and 2.8 along c). The mean ε₁ first rises through zero at 1.28 eV, but with an ε₂ of 4.3 that is too damped to count as a plasmon. With such a loss a zero counts only if its width is under a fifth of its energy, and this one's width is 0.44 eV. The lowest zero that is sharp, or has little loss, is the plasmon at 10.54 eV.", "Up to 8 eV, the mean ε₂ of the transitions between bands has local peaks of 6.6 at 1.8 eV, 12 at 2.9 eV and 3.9 at 5.9 eV. It is already over 1 at 0.3 eV, the lowest energy that is looked at, so no onset is given. A clear window, in which it stays under 1 just above the plasmon, is looked for only where the plasmon lies under 5 eV.", "Between 0.5 and 5 eV, a small sphere of it in water absorbs with its most prominent peak at 4.52 eV, where its cross-section for each volume is 92 μm² per μm³ and ε is −1.3 + 3.9i. The sphere's plasmon needs ε₁ near −3.5 and a small ε₂.", "From 3.19 eV to 3.61 eV, ε₁ is negative for one polarisation and positive for another, and that is the widest of several such stretches. But to count as hyperbolic it has to be larger in size than ε₂ in both, and no such range is 0.05 eV wide. Within that stretch it comes nearest at 3.52 eV, where ε is 0.58 + 6.5i along a, −0.80 + 7.3i along b and 0.98 + 6.3i along c."]}, "run_times": {"this_property": ["r²SCAN single point with independent-particle optics (20 atoms, 150 k-points, 75-point k-mesh for the optics, 308 bands, k·p interpolation between the k-points): 69 s on 16 vCPUs (AMD EPYC)."]}}